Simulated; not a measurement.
{"material": "amorphous SiO₂/largely crystalline HfO₂ with an oxide layer of 75% Al and 25% Eu", "family": "dipole layers between amorphous silica and largely crystalline hafnia", "design": {"dopant": "Eu", "codopant": "Al", "share": 75}, "added_cations_1e14_per_cm2": {"Al": 5.44, "Eu": 1.81}, "method": "Learned potentials made this structure. NEP89 quenched the two films, and PET-MAD relaxed them, and then, with every mass set to 25 u, melted the middle of the stack at 5000 K, held it at 3200 K for 4.5 ps, cooled it to 1400 K in 9 ps and then to 100 K, and relaxed it. r²SCAN in VASP at 420 eV (PAW, Γ point, dipole correction) then relaxed it for up to 12 steps, towards 0.12 eV/Å. Atoms tagged 0 stayed where the potentials put them, and those tagged 2 moved as one body. A threshold shift is the vacuum step of a blank, which is the same stack with a layer of HfO₂, less this stack's. The learned potential is poor for open 4f shells, so it melted Y in place of Eu, and only the DFT relaxation tells the two apart. There Eu is trivalent, with its 4f electrons held in the core, so their levels are left out of the gap. Our DFT code has no PAW file of Eu, Gd or Yb with 4f in the core, so VASP calculated these cells. The undoped ones are our DFT code's.", "check_against_measurements": "This method missed its check: for six elements, differences between mean shifts were 0.32 V off, where 0.25 was allowed and predicting no change gives 0.44. That supports a large change's direction, and not its size. The other quantities are unchecked. Measured with Al alone, in other stacks: +40 mV for each 10¹⁴/cm² (Suarez-Segovia et al., IEEE Electron Device Letters), and +0.12 V for 0.56 nm of its oxide (Zheng et al., IEEE Transactions on Electron Devices, 2022). No measured shift was compared for Eu.", "limits": "There is no silicon channel, gate metal or fixed charge, and the layer was put at the interface by hand. The potentials have no explicit long-range electrostatics. PET-MAD's energies favour large dipoles more than r²SCAN's do, so it probably exaggerates differences between layers. The slab's free faces can set its gap. The melt's height is fixed by an assumed volume for each oxide, which the added thickness mostly repeats.", "note": "This is one small glass. Its step scatters from glass to glass by 0.6 to 1.2 V, depending on the layer, so only the mean of many is a prediction. A state's shares are of its weight inside VASP's PAW spheres, and another division would give other shares.", "zero_of_the_shifts": "The blank only adds HfO₂ to HfO₂, which should shift nothing, yet its vacuum step lies 0.26 ± 0.05 V from that of the stack with no layer, for an unknown cause. So the zero of these shifts is unsure by about that much, and those from the blank were mostly more negative than the measured ones.", "threshold_shift_of_all_cells_V": {"mean": 0.061, "standard_error": 0.088, "cells": 125, "mean_from_the_stack_with_no_layer": 0.329}, "r2SCAN": {"vacuum_step_hafnia_less_silica_eV": -1.264, "slab_gap_eV": 4.256, "highest_filled_state_shares": {"O": 0.95, "Si": 0.0, "Hf": 0.01, "Al": 0.0, "Eu": 0.03}, "lowest_empty_state_shares": {"O": 0.15, "Si": 0.0, "Hf": 0.85, "Al": 0.0, "Eu": 0.0}, "threshold_shift_V": -0.558, "largest_force_left_eV_per_angstrom": 0.101, "dopants": {"Al": {"effective_coordination_number": 4.09, "oxygen_bond_angstrom": 1.788, "share_of_its_oxygens_on_Si": 0.27, "share_of_its_oxygens_on_Hf": 0.73}, "Eu": {"effective_coordination_number": 5.0, "oxygen_bond_angstrom": 2.297, "share_of_its_oxygens_on_Si": 0.4, "share_of_its_oxygens_on_Hf": 0.4}}, "Si_O_Si_bridges": 43, "oxygens_on_one_Si": 10, "O_O_bonds": 0}, "structure_from_the_learned_potentials": {"cell_angstrom": [10.5, 10.5, 28.0], "elements": "O O Si O O O O O O Si Si Si Si O O Si O Si O O O Si Si O O Si O O Si O O O O Si O Si Si O O Si O O O O O O O O Si O O O Si O O O O Si Si Si Si O Si Si O O O O O Si O O Hf O O Hf O Hf Hf O O O Hf Hf O O Hf O Hf O Hf O O O Hf O Hf O O O O O Hf O O O O O O O O O O O O O O O O Hf O O Hf Hf O O O Hf O O Hf Hf O O O Hf O O Hf Hf O Hf Hf Hf Al O O O O Al O Al O O O O Al Al O Al O Eu O Eu", "tags": "11001001010010001110111011101010100111100110100101100101011000010011101021212121212121112222221211111221222211121111211111121122221122221221212211111111111111111111", "positions_angstrom": [[4.719, 6.272, 12.189], [4.255, 8.666, 9.586], [0.344, 5.976, 5.945], [9.718, 9.804, 5.133], [4.396, 2.125, 9.803], [4.152, 6.838, 7.632], [7.251, 0.693, 5.017], [9.669, 7.744, 11.969], [0.529, 8.757, 7.252], [6.615, 9.606, 10.944], [0.458, 9.596, 8.624], [3.5, 6.407, 6.204], [6.245, 6.885, 12.062], [6.832, 5.11, 6.495], [0.654, 3.058, 7.676], [5.507, 4.121, 6.363], [6.803, 10.31, 9.5], [9.549, 9.201, 11.215], [8.024, 5.497, 8.95], [6.113, 8.684, 7.637], [1.803, 2.414, 10.009], [5.101, 3.532, 9.472], [7.705, 4.738, 10.348], [4.323, 5.068, 5.748], [0.085, 10.24, 11.855], [2.877, 8.391, 10.41], [2.374, 5.058, 12.269], [5.189, 3.599, 7.871], [0.58, 2.074, 9.008], [5.562, 2.706, 5.491], [7.149, 5.682, 11.486], [8.28, 10.356, 7.221], [8.07, 9.747, 11.633], [6.818, 10.139, 7.904], [4.544, 0.043, 5.101], [3.164, 2.008, 10.853], [3.482, 5.688, 11.253], [5.471, 10.296, 11.841], [9.687, 9.189, 9.581], [5.759, 1.071, 5.654], [3.595, 9.379, 7.252], [6.338, 1.319, 14.501], [6.634, 3.568, 10.047], [9.48, 6.137, 6.874], [3.567, 2.797, 12.175], [8.721, 3.647, 7.225], [3.735, 7.748, 5.242], [1.699, 9.12, 9.593], [0.486, 8.895, 5.618], [9.716, 2.002, 9.955], [6.962, 7.401, 13.416], [1.92, 6.02, 6.422], [4.563, 8.34, 8.056], [9.058, 4.122, 11.129], [1.916, 9.595, 5.173], [4.203, 4.72, 10.144], [0.292, 7.362, 5.048], [3.934, 10.135, 12.38], [7.796, 1.608, 13.894], [8.717, 0.44, 5.749], [3.476, 9.358, 5.623], [0.119, 4.393, 5.466], [10.071, 3.192, 6.46], [9.259, 2.498, 11.439], [9.642, 1.796, 5.748], [0.574, 0.648, 8.248], [3.251, 8.704, 11.97], [2.969, 0.512, 11.394], [8.394, 2.954, 14.645], [8.234, 5.179, 7.362], [6.326, 8.011, 10.905], [5.866, 0.78, 7.251], [6.654, 6.01, 21.456], [8.378, 6.938, 17.858], [4.905, 7.124, 21.165], [7.271, 8.303, 16.989], [6.652, 4.637, 22.928], [5.15, 4.151, 18.957], [1.406, 3.347, 22.556], [5.788, 8.442, 18.454], [3.156, 4.638, 22.927], [6.586, 0.696, 19.327], [8.405, 8.597, 22.552], [2.809, 1.842, 17.34], [1.407, 9.852, 20.969], [0.218, 8.606, 17.653], [8.202, 4.849, 18.649], [9.464, 3.286, 18.441], [3.154, 6.01, 21.453], [3.154, 9.887, 22.928], [10.155, 0.764, 21.452], [10.155, 4.64, 22.929], [3.155, 2.197, 22.983], [6.655, 7.447, 22.981], [1.387, 9.808, 18.843], [1.406, 4.601, 20.972], [9.007, 7.367, 13.82], [10.352, 5.897, 19.258], [2.3, 6.341, 17.258], [1.324, 3.26, 17.293], [1.389, 0.408, 17.2], [8.403, 4.602, 20.973], [8.405, 3.346, 22.555], [10.14, 0.551, 19.324], [10.155, 2.198, 22.98], [3.154, 7.446, 22.978], [4.905, 1.875, 21.165], [10.155, 7.45, 22.98], [5.494, 7.398, 16.218], [0.998, 4.117, 14.822], [3.951, 10.446, 13.948], [8.403, 9.851, 20.968], [8.733, 5.417, 13.954], [4.854, 5.187, 17.274], [8.147, 4.577, 16.572], [3.652, 2.295, 15.541], [8.404, 7.126, 21.164], [3.353, 5.81, 19.392], [6.481, 5.723, 19.355], [8.459, 1.36, 18.548], [3.144, 8.714, 18.593], [6.882, 3.207, 18.669], [9.966, 3.497, 16.316], [6.654, 0.761, 21.455], [3.087, 0.675, 19.234], [9.448, 1.542, 16.683], [10.154, 9.89, 22.921], [1.406, 8.597, 22.552], [4.904, 9.848, 20.971], [1.406, 1.878, 21.165], [10.03, 10.194, 16.078], [1.653, 4.84, 18.572], [4.906, 4.599, 20.97], [6.656, 2.197, 22.981], [6.655, 9.888, 22.927], [4.905, 8.594, 22.554], [8.92, 0.46, 14.177], [8.404, 1.878, 21.164], [3.154, 0.761, 21.456], [4.166, 7.095, 18.03], [1.404, 7.127, 21.163], [4.92, 10.196, 18.808], [10.154, 6.012, 21.456], [4.906, 3.346, 22.554], [1.523, 5.853, 15.536], [8.814, 8.469, 15.513], [0.487, 6.699, 14.313], [4.616, 0.45, 16.939], [0.81, 0.087, 14.676], [4.751, 0.901, 15.156], [10.465, 2.406, 12.563], [4.934, 5.837, 15.598], [5.825, 4.677, 14.647], [3.333, 3.294, 18.69], [8.064, 10.088, 17.414], [2.638, 6.789, 10.41], [7.546, 4.491, 14.879], [0.014, 0.692, 13.272], [0.135, 5.525, 16.822], [10.148, 6.952, 17.795], [7.942, 1.947, 12.252], [0.285, 4.863, 12.909], [3.276, 5.744, 14.997], [3.54, 3.833, 13.945]]}, "structure_after_r2SCAN": {"cell_angstrom": [10.5, 10.5, 28.0], "elements": "O O Si O O O O O O Si Si Si Si O O Si O Si O O O Si Si O O Si O O Si O O O O Si O Si Si O O Si O O O O O O O O Si O O O Si O O O O Si Si Si Si O Si Si O O O O O Si O O Hf O O Hf O Hf Hf O O O Hf Hf O O Hf O Hf O Hf O O O Hf O Hf O O O O O Hf O O O O O O O O O O O O O O O O Hf O O Hf Hf O O O Hf O O Hf Hf O O O Hf O O Hf Hf O Hf Hf Hf Al O O O O Al O Al O O O O Al Al O Al O Eu O Eu", "tags": "11001001010010001110111011101010100111100110100101100101011000010011101021212121212121112222221211111221222211121111211111121122221122221221212211111111111111111111", "positions_angstrom": [[4.724, 6.312, 12.083], [4.258, 8.743, 9.573], [0.344, 5.976, 5.945], [9.718, 9.804, 5.133], [4.417, 2.118, 9.805], [4.152, 6.838, 7.632], [7.251, 0.693, 5.017], [9.693, 7.744, 11.838], [0.529, 8.757, 7.252], [6.614, 9.617, 10.923], [0.458, 9.596, 8.624], [3.5, 6.407, 6.204], [6.254, 6.934, 11.998], [6.832, 5.11, 6.495], [0.654, 3.058, 7.676], [5.507, 4.121, 6.363], [6.818, 10.342, 9.496], [9.542, 9.228, 11.148], [7.985, 5.556, 8.924], [6.113, 8.684, 7.637], [1.821, 2.422, 9.985], [5.117, 3.52, 9.457], [7.687, 4.785, 10.312], [4.323, 5.068, 5.748], [0.041, 10.29, 11.803], [2.884, 8.457, 10.394], [2.383, 5.163, 12.111], [5.189, 3.599, 7.871], [0.601, 2.077, 8.989], [5.562, 2.706, 5.491], [7.144, 5.694, 11.483], [8.28, 10.356, 7.221], [8.065, 9.728, 11.642], [6.818, 10.139, 7.904], [4.544, 0.043, 5.101], [3.17, 2.035, 10.845], [3.507, 5.752, 11.106], [5.462, 10.275, 11.825], [9.651, 9.21, 9.523], [5.759, 1.071, 5.654], [3.595, 9.379, 7.252], [6.301, 1.57, 14.343], [6.645, 3.587, 10.029], [9.48, 6.137, 6.874], [3.58, 2.872, 12.13], [8.721, 3.647, 7.225], [3.735, 7.748, 5.242], [1.675, 9.163, 9.618], [0.486, 8.895, 5.618], [9.722, 2.06, 9.89], [6.938, 7.528, 13.333], [1.92, 6.02, 6.422], [4.563, 8.34, 8.056], [9.084, 4.216, 11.024], [1.916, 9.595, 5.173], [4.225, 4.748, 10.053], [0.292, 7.362, 5.048], [3.928, 10.163, 12.385], [7.778, 1.852, 13.776], [8.717, 0.44, 5.749], [3.476, 9.358, 5.623], [0.119, 4.393, 5.466], [10.071, 3.192, 6.46], [9.278, 2.598, 11.35], [9.642, 1.796, 5.748], [0.574, 0.648, 8.248], [3.237, 8.732, 11.965], [2.967, 0.548, 11.408], [8.338, 3.237, 14.456], [8.234, 5.179, 7.362], [6.347, 8.018, 10.801], [5.866, 0.78, 7.251], [6.713, 6.488, 21.23], [8.42, 7.318, 17.667], [4.964, 7.601, 20.939], [7.305, 8.701, 16.832], [6.712, 5.115, 22.702], [5.197, 4.64, 18.746], [1.465, 3.824, 22.33], [5.815, 8.859, 18.262], [3.215, 5.115, 22.701], [6.637, 1.134, 19.115], [8.464, 9.074, 22.326], [2.843, 2.257, 17.201], [1.466, 10.33, 20.744], [0.245, 9.021, 17.496], [8.242, 5.26, 18.461], [9.495, 3.692, 18.28], [3.213, 6.488, 21.228], [3.213, 10.365, 22.702], [10.214, 1.241, 21.226], [10.214, 5.118, 22.703], [3.214, 2.674, 22.757], [6.714, 7.924, 22.755], [1.438, 10.238, 18.642], [1.465, 5.079, 20.746], [9.02, 7.629, 13.73], [10.426, 6.349, 19.074], [2.333, 6.772, 17.048], [1.358, 3.662, 17.169], [1.43, 0.84, 17.028], [8.462, 5.079, 20.748], [8.464, 3.824, 22.33], [10.193, 0.99, 19.118], [10.214, 2.676, 22.754], [3.213, 7.924, 22.753], [4.964, 2.353, 20.94], [10.214, 7.927, 22.754], [5.546, 7.843, 16.007], [1.009, 4.479, 14.692], [3.969, 10.516, 13.939], [8.462, 10.329, 20.742], [8.776, 5.697, 13.88], [4.898, 5.666, 17.066], [8.201, 4.917, 16.406], [3.624, 2.548, 15.364], [8.463, 7.604, 20.939], [3.415, 6.279, 19.173], [6.539, 6.181, 19.146], [8.514, 1.79, 18.353], [3.18, 9.163, 18.404], [6.897, 3.665, 18.472], [10.032, 3.885, 16.163], [6.713, 1.238, 21.23], [3.143, 1.126, 19.046], [9.513, 1.94, 16.51], [10.213, 10.367, 22.696], [1.465, 9.074, 22.326], [4.963, 10.326, 20.745], [1.465, 2.356, 20.939], [10.027, 10.54, 15.966], [1.71, 5.279, 18.379], [4.965, 5.077, 20.744], [6.715, 2.674, 22.756], [6.714, 10.365, 22.701], [4.964, 9.072, 22.329], [8.921, 0.73, 14.109], [8.464, 2.355, 20.939], [3.213, 1.238, 21.23], [4.183, 7.557, 17.793], [1.463, 7.604, 20.938], [4.973, 10.609, 18.637], [10.213, 6.49, 21.23], [4.965, 3.823, 22.328], [1.569, 6.234, 15.357], [8.82, 8.785, 15.374], [0.478, 7.059, 14.182], [4.661, 0.818, 16.797], [0.813, 0.23, 14.549], [4.728, 1.143, 15.021], [10.479, 2.516, 12.462], [4.977, 6.285, 15.379], [5.848, 5.024, 14.523], [3.408, 3.76, 18.469], [8.114, 10.482, 17.23], [2.678, 6.856, 10.271], [7.556, 4.781, 14.752], [0.01, 0.832, 13.16], [0.184, 5.903, 16.675], [10.185, 7.359, 17.599], [7.941, 2.059, 12.118], [0.256, 5.16, 12.712], [3.311, 6.149, 14.805], [3.656, 4.144, 13.809]]}, "run_times": ["melt and quench of 2 cells with the learned potential PET-MAD, 64 runs (164 atoms): 3,118 to 6,490 s each on 4 vCPUs (AMD EPYC).", "r²SCAN relaxation in VASP, 128 runs (164 atoms): 824 to 10,440 s each on 16 vCPUs (AMD EPYC, Intel Xeon).", "HSE06 single point in VASP, 4 runs (164 atoms): 1,146 to 2,116 s each on 16 vCPUs (AMD EPYC)."]}